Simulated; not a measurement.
{"formula": "NiGaTe", "space_group": "R-3m", "property": "band gap", "method": {"name": "HSE06, without phonons or spin–orbit coupling, but for the values that name the coupling", "program": "dft", "known_error": "In our tests HSE06 closed several narrow gaps, of up to 0.3 eV, and an optical one of 0.75 eV. A zero can also be false where the real crystal has a lower symmetry."}, "notes": ["The calculation keeps the crystal's symmetry, so it could miss a gap that needs orbitals or charges to order, or atoms to pair."], "structure": {"cell": {"a": 3.963, "c": 25.367}, "sites": [["Ni", "6c", 0, 0, 0.1012], ["Ga", "6c", 0, 0, 0.1963], ["Te", "6c", 0, 0, 0.3919]], "relaxed_in": "r²SCAN+rVV10", "starting_structure": "a calculated one from the Alexandria database"}, "values": {"band_gap_eV": 0.0, "band_gap_with_spin_orbit_eV": 0.0}, "ground_state": {"method": "r²SCAN+rVV10", "program": "dft", "energy_above_hull_meV_per_atom": 35, "band_gap_eV": 0.0, "band_gap_with_spin_orbit_eV": 0.0, "magnetic_order": "none"}, "notes_on_the_results": {"notes": ["When HSE06 is made self-consistent with spin–orbit coupling, there is still no gap."]}, "run_times": {"this_property": ["HSE06 single point with band energies (6 atoms, 196 k-points, bands at 6 k-points): 27 s on 16 vCPUs (AMD EPYC).", "HSE06 single point (6 atoms, 196 k-points): 15 s on 16 vCPUs (AMD EPYC).", "r²SCAN+SOC single point with band energies (6 atoms, 338 k-points, with a search for the band edges over many further k-points): 13 s on 16 vCPUs (AMD EPYC).", "HSE06+SOC single point with band energies (6 atoms, 196 k-points, bands at 2 k-points): 3.2 min on 16 vCPUs (AMD EPYC).", "r²SCAN single point, 2 runs (6 atoms): 5 s (100 k-points) and 14 s (800 k-points) on 4 vCPUs (AMD EPYC).", "r²SCAN single point with band energies (6 atoms, 400 k-points, bands at 276 k-points): 21 s on 4 vCPUs (AMD EPYC).", "Together these used 69 vCPU-minutes."]}}